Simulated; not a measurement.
{"formula": "BaAl2Se4", "space_group": "Cccm", "property": "infrared spectrum", "method": {"name": "r²SCAN+rVV10, from the harmonic vibrations at Γ and the Born charges, with the response to a field in r²SCAN", "program": "dft", "known_error": "In our tests of r²SCAN on 200 measured infrared and Raman lines of 41 crystals, half of the frequencies were within 1.6% and nine in ten within 7%, soft ones worst, but no intensity was compared with a measurement."}, "notes": ["By symmetry, the optical modes are 5Ag + 6B1g + 5B2g + 5B3g, seen in Raman spectra alone; 3B1u + 6B2u + 6B3u, seen in infrared spectra alone; and 3Au, seen in neither.", "Only a few kinds of bond are examined in naming a mode's motion, so it may also stretch others.", "The lines are at their harmonic, transverse frequencies. Stability away from Γ wasn't calculated. Intensities are areas, averaged over directions and for a mole of the formula as it's written. A relative one has the largest as 100, and is null where symmetry forbids the line. Brackets give the direction of the field that is absorbed. Only the main shares of the kinetic energy are given.", "The remaining notes are on the crystal's structure and ground state.", "The gap in r²SCAN+rVV10 is typically 20 to 30% too narrow, by our tests."], "values": {"infrared_active_lines": 15, "strongest_line_cm-1": 327, "its_intensity_km_per_mol": 771, "total_intensity_km_per_mol": 1927, "highest_polar_longitudinal_frequency_cm-1": 410, "lines": [{"frequency_cm-1": 32, "symmetry": "B3g", "relative_intensity": null, "raman_active": true, "kinetic_energy": "Ba 71%, Se 29%"}, {"frequency_cm-1": 51, "symmetry": "B3u (∥ a)", "relative_intensity": 0, "raman_active": false, "kinetic_energy": "Se 80%"}, {"frequency_cm-1": 55, "symmetry": "B2u (∥ b)", "relative_intensity": 0, "raman_active": false, "kinetic_energy": "Se 84%, Al 15%"}, {"frequency_cm-1": 56, "symmetry": "B2g", "relative_intensity": null, "raman_active": true, "kinetic_energy": "Ba 54%, Se 45%"}, {"frequency_cm-1": 65, "symmetry": "B3u (∥ a)", "relative_intensity": 3, "raman_active": false, "kinetic_energy": "Ba 58%, Se 34%"}, {"frequency_cm-1": 74, "symmetry": "Au", "relative_intensity": null, "raman_active": false, "kinetic_energy": "Se 81%, Al 19%"}, {"frequency_cm-1": 84, "symmetry": "B3g", "relative_intensity": null, "raman_active": true, "kinetic_energy": "Se 82%"}, {"frequency_cm-1": 90, "symmetry": "B2g", "relative_intensity": null, "raman_active": true, "kinetic_energy": "Se 80%, Ba 19%"}, {"frequency_cm-1": 92, "symmetry": "B2u (∥ b)", "relative_intensity": 7, "raman_active": false, "kinetic_energy": "Ba 60%, Se 34%"}, {"frequency_cm-1": 95, "symmetry": "B1u (∥ c)", "relative_intensity": 6, "raman_active": false, "kinetic_energy": "Ba 54%, Se 38%"}, {"frequency_cm-1": 103, "symmetry": "B1g", "relative_intensity": null, "raman_active": true, "kinetic_energy": "Ba 78%, Se 19%"}, {"frequency_cm-1": 104, "symmetry": "B3g", "relative_intensity": null, "raman_active": true, "kinetic_energy": "Se 83%, Ba 16%"}, {"frequency_cm-1": 108, "symmetry": "B2g", "relative_intensity": null, "raman_active": true, "kinetic_energy": "Se 80%"}, {"frequency_cm-1": 121, "symmetry": "Ag", "relative_intensity": null, "raman_active": true, "kinetic_energy": "Se 80%, Al 20%"}, {"frequency_cm-1": 122, "symmetry": "B1g", "relative_intensity": null, "raman_active": true, "kinetic_energy": "Se 63%, Ba 20%, Al 17%"}, {"frequency_cm-1": 123, "symmetry": "B3g", "relative_intensity": null, "raman_active": true, "kinetic_energy": "Se 90%"}, {"frequency_cm-1": 125, "symmetry": "Au", "relative_intensity": null, "raman_active": false, "kinetic_energy": "Se 99%"}, {"frequency_cm-1": 130, "symmetry": "B3u (∥ a)", "relative_intensity": 1, "raman_active": false, "kinetic_energy": "Se 89%"}, {"frequency_cm-1": 131, "symmetry": "B2u (∥ b)", "relative_intensity": 6, "raman_active": false, "kinetic_energy": "Se 86%"}, {"frequency_cm-1": 134, "symmetry": "B1u (∥ c)", "relative_intensity": 8, "raman_active": false, "kinetic_energy": "Se 80%, Ba 19%"}, {"frequency_cm-1": 135, "symmetry": "B2g", "relative_intensity": null, "raman_active": true, "kinetic_energy": "Se 75%, Ba 16%"}, {"frequency_cm-1": 175, "symmetry": "B1g", "relative_intensity": null, "raman_active": true, "kinetic_energy": "Se 91%"}, {"frequency_cm-1": 176, "symmetry": "Ag", "relative_intensity": null, "raman_active": true, "kinetic_energy": "Se 89%"}, {"frequency_cm-1": 181, "symmetry": "B3u (∥ a)", "relative_intensity": 0, "raman_active": false, "kinetic_energy": "Se 100%"}, {"frequency_cm-1": 186, "symmetry": "B2u (∥ b)", "relative_intensity": 1, "raman_active": false, "kinetic_energy": "Se 98%"}, {"frequency_cm-1": 214, "symmetry": "B1g", "relative_intensity": null, "raman_active": true, "kinetic_energy": "Se 98%"}, {"frequency_cm-1": 214, "symmetry": "Ag", "relative_intensity": null, "raman_active": true, "kinetic_energy": "Se 99%"}, {"frequency_cm-1": 296, "symmetry": "Ag", "relative_intensity": null, "raman_active": true, "kinetic_energy": "Al 80%, Se 20%", "motion": "stretches Al–Se"}, {"frequency_cm-1": 297, "symmetry": "B1g", "relative_intensity": null, "raman_active": true, "kinetic_energy": "Al 79%, Se 21%", "motion": "stretches Al–Se"}, {"frequency_cm-1": 297, "symmetry": "B3g", "relative_intensity": null, "raman_active": true, "kinetic_energy": "Al 82%, Se 18%", "motion": "stretches Al–Se"}, {"frequency_cm-1": 298, "symmetry": "B2g", "relative_intensity": null, "raman_active": true, "kinetic_energy": "Al 80%, Se 20%", "motion": "stretches Al–Se"}, {"frequency_cm-1": 327, "symmetry": "B3u (∥ a)", "relative_intensity": 100, "raman_active": false, "kinetic_energy": "Al 84%, Se 16%", "motion": "stretches Al–Se"}, {"frequency_cm-1": 327, "symmetry": "B2u (∥ b)", "relative_intensity": 8, "raman_active": false, "kinetic_energy": "Al 83%, Se 17%", "motion": "stretches Al–Se"}, {"frequency_cm-1": 369, "symmetry": "B1u (∥ c)", "relative_intensity": 44, "raman_active": false, "kinetic_energy": "Al 80%, Se 20%", "motion": "stretches Al–Se"}, {"frequency_cm-1": 374, "symmetry": "B2u (∥ b)", "relative_intensity": 37, "raman_active": false, "kinetic_energy": "Al 81%, Se 18%", "motion": "stretches Al–Se"}, {"frequency_cm-1": 375, "symmetry": "B3u (∥ a)", "relative_intensity": 27, "raman_active": false, "kinetic_energy": "Al 82%, Se 18%", "motion": "stretches Al–Se"}, {"frequency_cm-1": 396, "symmetry": "Au", "relative_intensity": null, "raman_active": false, "kinetic_energy": "Al 79%, Se 21%", "motion": "stretches Al–Se"}, {"frequency_cm-1": 429, "symmetry": "Ag", "relative_intensity": null, "raman_active": true, "kinetic_energy": "Al 90%", "motion": "stretches Al–Se"}, {"frequency_cm-1": 437, "symmetry": "B1g", "relative_intensity": null, "raman_active": true, "kinetic_energy": "Al 91%", "motion": "stretches Al–Se"}]}, "structure": {"cell": {"a": 6.192, "b": 11.353, "c": 11.385}, "sites": [["Ba", "4a", 0, 0, 0.25], ["Al", "8l", 0.0007, 0.2568, 0], ["Se", "8k", 0.25, 0.25, 0.1612], ["Se", "8l", 0.2404, 0.911, 0]], "relaxed_in": "r²SCAN+rVV10", "starting_structure": "a calculated one from the Materials Project"}, "ground_state": {"method": "r²SCAN+rVV10", "program": "dft", "energy_above_hull_meV_per_atom": 0, "magnetic_order": "none"}, "notes_on_the_results": {"notes": ["The Born charges, as means over directions and each element's atoms, are 2.66 for Ba, 2.31 for Al and −1.82 for Se. A line's dipole needn't follow from the mean Born charges, since their principal values run from 1.95 to 3.02 for Ba, from 1.84 to 3.26 for Al and from −2.28 to −1.30 for Se."]}, "run_times": {"this_property": ["r²SCAN+rVV10 finite-difference Γ-point phonons with their ground state (14 atoms, 24 k-points): 2.3 min on 4 vCPUs (AMD EPYC 9R45).", "r²SCAN DFPT permittivity and Born charges with their ground state (14 atoms, 24 k-points, further k-points of its own for the field's response): 32 s on 4 vCPUs (Intel Xeon 6975P-C).", "Together these used 11 vCPU-minutes."]}}